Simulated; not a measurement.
{"formula": "Li3Mn(PO4)2", "space_group": "C2/c", "property": "Bader charges", "method": {"name": "r²SCAN+U (U = 1.7 eV on Mn), with Bader's analysis of the density", "program": "our DFT code", "known_error": "In our tests on over 100 crystals, our DFT code's and VASP's mean charges of an element differed by 0.01 e in the median, and by about 0.3 e at most, in perchlorates, where our DFT code's match a calculation with all the electrons."}, "notes": ["Sites are numbered by element in the order of the structure's list, and are given only where an element's atoms differ by 0.05 e or more.", "A Bader charge is not an oxidation state: in a salt it's usually smaller, and in an alloy it also counts how the atoms share the space.", "Our own script averages the atoms' charges, and gives any maximum of the density on a bond between two like atoms of a non-metal or metalloid to those atoms.", "The remaining notes are on the crystal's structure and ground state.", "In our tests on oxides, the gap in r²SCAN with a U missed measured ones by 0.5 eV on average, and was about as often too wide as too narrow.", "r²SCAN+U can choose the wrong magnetic order, or give one to a crystal that really has none."], "caution": "The crystal's structure or ground state is in some doubt; see the notes after the results.", "values": {"mean_charges_e": {"Li": 0.91, "Mn": 1.93, "P": 3.87, "O": -1.55}, "charges_of_unlike_sites_e": {"O1": -1.6, "O2": -1.48, "O3": -1.63, "O4": -1.5}, "mean_basin_volumes_Å3": {"Li": 3.2, "Mn": 8.1, "P": 2.7, "O": 14.4}}, "structure": {"cell": {"a": 8.868, "b": 4.66, "c": 13.638, "beta": 99.76}, "sites": [["Li", "4e", 0, 0.0146, 0.25], ["Li", "8f", 0.1672, 0.4931, 0.6643], ["Mn", "4a", 0, 0, 0], ["P", "8f", 0.1569, 0.4952, 0.3833], ["O", "8f", 0.0379, 0.264, 0.8586], ["O", "8f", 0.1099, 0.3196, 0.4683], ["O", "8f", 0.1676, 0.3004, 0.294], ["O", "8f", 0.1843, 0.1418, 0.0839]], "relaxed_in": "r²SCAN+U (U = 1.7 eV on Mn)", "starting_structure": "a calculated one from the Alexandria database"}, "ground_state": {"method": "r²SCAN+U", "program": "our DFT code", "energy_above_hull_meV_per_atom": 19, "magnetic_order": "ferromagnetic", "kind_of_order_is_decided_in_this_method": false}, "notes_on_the_results": {"notes": ["The remaining notes are on the crystal's structure and ground state.", "The magnetic order is undecided, since the lowest states are too close to rank with confidence.", "The gap depends on the order: in r²SCAN+U and on the same k-points, another state, with opposed spins and no net moment, has a gap that is 0.06 eV wider."]}, "run_times": {"this_property": ["Our DFT code, r²SCAN+U single point with Bader charges (28 atoms, 192 k-points, spin-polarised): 2.1 min on 16 vCPUs (Intel Xeon)."]}}